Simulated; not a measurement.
{"series": "Ions by the loss of H from MH3(PH3), in the gas", "what_changes": "the central atom, M", "about": "These values are gathered from the members' own records, and the series may have further members that aren't given here. A pair of members is compared in the methods that have both. The methods disagree on it if two put it in opposite orders, each by more than any stated margin, and it's otherwise too close to tell if one is within that margin. Signs are counted likewise. A percentage is null where the mean size is within the margin. Agreement between methods doesn't show that they're right.", "quantities": [{"quantity": "the threshold at 0 K of dissociative attachment, with the electron on what is lost, in eV"}, {"quantity": "the threshold at 0 K of dissociative ionisation, in eV", "methods_and_checks": ["A threshold is the least energy that an electron has to bring for the parts at rest, with no barrier or resonance calculated, and a negative one means that the step gives out energy. Single points in PySCF, in a triple-zeta basis with diffuse functions (quadruple zeta for CCSD(T)), on ωB97X-D3(BJ) structures, with a shared spin–orbit shift and, unless the value is vertical, zero-point energy. A member may never have been made. Each ion has the lowest form that any start reached. Other isomers weren't searched for, and may lie lower. The check that follows covers only the members that are marked as within it. On 16 measured thresholds of dissociative ionisation (of halomethanes, three hydrides and three carbonyls), ωB97M-V is off by a mean of 0.25 eV (2.1%), which passes the limit of 3% that was set beforehand, as do its trends."], "members": [{"member": "e⁻ + BH3(PH3) → BH2(PH3)⁺ + H + 2 e⁻", "ωB97M-V": 10.57, "PBE0-D3(BJ)": 10.59, "r²SCAN-D4": 10.66, "B2GP-PLYP-D3(BJ)": 10.41, "CCSD(T)": 10.54}, {"member": "e⁻ + AlH3(PH3) → AlH2(PH3)⁺ + H + 2 e⁻", "ωB97M-V": 9.46, "PBE0-D3(BJ)": 9.38, "r²SCAN-D4": 9.48, "B2GP-PLYP-D3(BJ)": 9.33, "CCSD(T)": 9.47}, {"member": "e⁻ + GaH3(PH3) → GaH2(PH3)⁺ + H + 2 e⁻", "ωB97M-V": 9.32, "PBE0-D3(BJ)": 9.23, "r²SCAN-D4": 9.37, "B2GP-PLYP-D3(BJ)": 9.21, "CCSD(T)": 9.37}, {"member": "e⁻ + InH3(PH3) → InH2(PH3)⁺ + H + 2 e⁻", "ωB97M-V": 8.94, "PBE0-D3(BJ)": 8.8, "r²SCAN-D4": 8.91, "B2GP-PLYP-D3(BJ)": 8.78, "CCSD(T)": 8.94}], "agreement": {"margin": 0.05, "all methods": {"on_each_member's_sign": {"agree": 4, "disagree": 0}, "on_each_pair's_order": {"agree": 6, "disagree": 0}}, "PBE0-D3(BJ) against ωB97M-V": {"on_each_member's_sign": {"agree": 4, "disagree": 0}, "on_each_pair's_order": {"agree": 6, "disagree": 0}, "mean_difference": -0.0725, "mean_absolute_difference_as_percent_of_the_mean_size": 0.9, "mean_absolute_difference_in_changes_between_members_as_percent_of_their_mean_size": 9.7}, "r²SCAN-D4 against ωB97M-V": {"on_each_member's_sign": {"agree": 4, "disagree": 0}, "on_each_pair's_order": {"agree": 6, "disagree": 0}, "mean_difference": 0.0325, "mean_absolute_difference_as_percent_of_the_mean_size": 0.5, "mean_absolute_difference_in_changes_between_members_as_percent_of_their_mean_size": 7.8}, "B2GP-PLYP-D3(BJ) against ωB97M-V": {"on_each_member's_sign": {"agree": 4, "disagree": 0}, "on_each_pair's_order": {"agree": 6, "disagree": 0}, "mean_difference": -0.14, "mean_absolute_difference_as_percent_of_the_mean_size": 1.5, "mean_absolute_difference_in_changes_between_members_as_percent_of_their_mean_size": 3.6}, "CCSD(T) against ωB97M-V": {"on_each_member's_sign": {"agree": 4, "disagree": 0}, "on_each_pair's_order": {"agree": 6, "disagree": 0}, "mean_difference": 0.0075, "mean_absolute_difference_as_percent_of_the_mean_size": 0.2, "mean_absolute_difference_in_changes_between_members_as_percent_of_their_mean_size": 5.0}}}, {"quantity": "the threshold at 0 K of dissociative attachment, with the electron on what remains, in eV"}]}